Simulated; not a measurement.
{"formula": "Na3Tl3FeBr8", "space_group": "C2/m", "property": "relaxed structure and formation energy", "method": {"name": "r²SCAN+U+rVV10 (U = 2.5 eV on Fe)", "program": "our DFT code", "known_error": "On oxides and halides with a U in our tests, it missed measured formation enthalpies by 0.03 eV per atom and volumes by 2% on average. Its competing phases and elements may have used any of our builds. Put on one zero, their energies agreed within 0.13 meV per atom in nine of ten, but about one magnetic run in fifty ended in another state."}, "notes": ["A learned potential took the relaxation's first steps, and DFT finished it. No distortion of lower symmetry was looked for, except any that an order of spins or orbitals brings, so the crystal may be unstable against one.", "The values with spin–orbit coupling rest on a further run, with no atom moved and the spins started along c. All the others leave it out. In our tests on six compounds, our DFT code and VASP differed by 0.01 eV per atom on average in the coupling's effect on the formation energy.", "The hull is built from a list of measured and predicted phases of these elements, in the same method. Most of those were relaxed by a learned potential and then loosely by DFT, which in a few left the potential's cell as it was.", "The energies of the metals with a U, and of O₂, F₂ and Cl₂, each have a shift that is fitted to measured formation enthalpies.", "A label such as Na1 counts that element's sites, in the structure's order.", "The formation energy is relative to bcc Na, hcp Tl, Fe's fitted energy and solid Br₂.", "Our list of phases has no other structure of this formula, so none was compared.", "Its gap is called direct or indirect in the zone of the magnetic cell, which is twice as large as the crystal's primitive cell and folds its bands.", "In our tests on five chlorides and bromides, the gap in r²SCAN with a U was up to 1.5 eV too narrow.", "r²SCAN+U+rVV10 can choose the wrong magnetic order, or give one to a crystal that really has none.", "With a U, an order of the d orbitals can distort a crystal far more than it really does."], "caution": "Some of these results are doubtful; see the notes after them.", "values": {"formation_energy_eV_per_atom": -1.231, "energy_above_hull_meV_per_atom": 46, "band_gap_eV": 2.88, "gap_is_direct": false, "least_direct_gap_eV": 2.91, "density_g_per_cm3": 4.87, "volume_Å3_per_atom": 31.31, "magnetic_order": "antiferromagnetic", "kind_of_order_is_decided_in_this_method": true, "net_moment_μB_per_formula_unit": 0.0, "formation_energy_with_spin_orbit_eV_per_atom": -1.195, "band_gap_with_spin_orbit_eV": 2.81, "dimensions_of_bonding": 3, "is_polar": false, "nearest_neighbours_Å": {"Fe–Br": 2.68, "Na–Br": 2.93, "Tl–Br": 3.27}, "neighbours": {"Na1 and Na2": "6 Br at 2.93 to 2.96 Å [NaBr₆ octahedron, angles 78 to 102°]", "Tl1 and Tl2": "6 Br at 3.27 to 3.29 Å [TlBr₆ octahedron, angles 71 to 109°]", "Fe": "6 Br (4 at 2.68 and 2 at 2.71 Å) [FeBr₆ octahedron]", "Br1": "3 Na at 2.93 Å and 3 Tl (2 at 3.27 and 1 at 3.28 Å)", "Br2 and Br3": "1 Fe at 2.68 to 2.71 Å, 2 Na at 2.95 to 2.96 Å and 2 Tl at 3.28 to 3.29 Å"}, "lowest_mixture_of_other_formulas": [{"formula": "NaBr", "space_group": "Fm-3m", "share_of_atoms": 0.4, "formation_energy_eV_per_atom": -1.8, "structure_is_from": "the Materials Project"}, {"formula": "TlFeBr3", "space_group": "Pnma", "share_of_atoms": 0.333, "formation_energy_eV_per_atom": -0.907, "structure_is_from": "the Materials Project"}, {"formula": "TlBr", "space_group": "Pm-3m", "share_of_atoms": 0.267, "formation_energy_eV_per_atom": -0.954, "structure_is_from": "the Materials Project"}], "energy_above_that_mixture_meV_per_atom": 46}, "structure": {"cell": {"a": 14.562, "b": 8.414, "c": 9.066, "beta": 122.26}, "sites": [["Na", "2a", 0, 0, 0], ["Na", "4e", 0.25, 0.25, 0], ["Tl", "2d", 0, 0.5, 0.5], ["Tl", "4f", 0.25, 0.25, 0.5], ["Fe", "2b", 0, 0.5, 0], ["Br", "4i", 0.2377, 0, 0.2133], ["Br", "4i", 0.2802, 0, 0.8009], ["Br", "8j", 0.0103, 0.2721, 0.8035]], "relaxed_in": "r²SCAN+U+rVV10 (U = 2.5 eV on Fe)", "before_relaxation": {"source": "a calculated one from the Alexandria database", "space_group": "R-3m", "cell": {"a": 8.658, "c": 23.15}, "sites": [["Na", "9d", 0.5, 0, 0.5], ["Tl", "9e", 0.5, 0, 0], ["Fe", "3b", 0, 0, 0.5], ["Br", "6c", 0, 0, 0.238], ["Br", "18h", 0.1482, 0.8518, 0.5652]]}}, "notes_on_the_results": {"notes": ["The crystal's structure is within 0.1 Å of space group R-3m.", "The crystal's relaxation began in space group R-3m with 15 atoms in the primitive cell, and didn't keep that symmetry.", "Through its 6 Br, each Na shares edges with 4 Na, 4 Tl and 2 Fe, and corners with 6 Tl. Through its 6 Br, each Tl shares edges with 4 Na, 4 Tl and 2 Fe, and corners with 6 Na. Through its 6 Br, Fe shares edges with 6 Na and 6 Tl.", "The spins lie 8.4 Å or more apart and hardly couple, so they would be paramagnetic at all but the lowest temperatures.", "Occupations of the d shells' natural orbitals, out of 1 for each spin, with U = 2.5 eV on Fe: Fe, majority 1.00 × 5 and minority 0.99, 0.13, 0.10, 0.03, 0.02.", "The electrons with a U may settle in several states, and this is the lowest that a search found in this cell. The orbitals with a U have less symmetry than the starting structure, and the atoms were free to follow."]}, "run_times": {"relaxation_and_ground_state": ["The learned potential PET-OMat, first guess at the structure, which DFT may not use (15 atoms): 13 s on 4 vCPUs (AMD EPYC).", "Our DFT code, r²SCAN+U+rVV10 single point (15 atoms, 25 k-points, spin-polarised): 28 s on 4 vCPUs (AMD EPYC).", "Our DFT code, r²SCAN+U+rVV10 search for the lowest filling of the orbitals, 2 runs (15 atoms, 9 k-points, spin-polarised, light settings): 79 s to 1.8 min each on 4 vCPUs (AMD EPYC).", "Our DFT code, r²SCAN+U+rVV10 search for the lowest filling of the orbitals (30 atoms, 4 k-points, spin-polarised, light settings): 24 s on 16 vCPUs (Intel Xeon).", "Our DFT code, r²SCAN+U+rVV10 single point, 6 runs (15 atoms): from 5 s (16 k-points, light settings) to 14 s (24 k-points, spin-polarised) on 4 vCPUs (AMD EPYC), summing to 55 s.", "Our DFT code, r²SCAN+U+rVV10 single point, 10 runs (spin-polarised): from 5 s (15 atoms, 36 k-points, light settings) to 41 s (30 atoms, 8 k-points, light settings) on 16 vCPUs, summing to 2.4 min.", "Our DFT code, r²SCAN+U+rVV10 relaxation, 6 runs (spin-polarised): from 12 s (15 atoms, 3×3×3 k-mesh, 5 steps) to 2.1 min (30 atoms, 48 k-points, 2 steps) on 16 vCPUs, summing to 3.9 min.", "Our DFT code, r²SCAN+U+rVV10 single point with band energies, 3 runs (30 atoms, spin-polarised): from 27 s (8 k-points, bands at 12 k-points) to 3.8 min (48 k-points, bands at 68 k-points) on 16 vCPUs (Intel Xeon), summing to 6.4 min.", "Our DFT code, r²SCAN+U+rVV10+SOC single point with band energies (30 atoms, 8 k-points, bands at 12 k-points): 66 s on 16 vCPUs (Intel Xeon).", "Together these used 4.1 vCPU-hours."]}}